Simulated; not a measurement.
{"formula": "Y2Ag", "space_group": "P4/mmm", "property": "a calculation that gave no result", "of": {"calculation": "the spins' linear response", "settings": {"transition": "Néel", "functional": "r2SCAN"}}, "method": {"name": "the spins' linear response, for the crystal as relaxed in r²SCAN", "program": "dft"}, "notes": ["The remaining notes are on the crystal's structure and ground state.", "r²SCAN can give a metal moments that are too large, or that the real one lacks, and can choose the wrong order."], "caution": "The crystal's structure or ground state is in some doubt; see the notes after the results.", "structure": {"cell": {"a": 3.637, "c": 12.376}, "sites": [["Y", "1a", 0, 0, 0], ["Y", "1d", 0.5, 0.5, 0.5], ["Y", "2g", 0, 0, 0.2912], ["Ag", "2h", 0.5, 0.5, 0.1484]], "relaxed_in": "r²SCAN", "starting_structure": "a calculated one from the Alexandria database"}, "ground_state": {"method": "r²SCAN", "program": "dft", "energy_above_hull_meV_per_atom": 29, "magnetic_order": "antiferromagnetic"}, "notes_on_the_results": {"notes": ["The calculation in r²SCAN gave no ordering temperature. The response couldn't be completed, as happens where a moment dies on the finer mesh or the state is unstable, so there are no values.", "The remaining notes are on the crystal's structure and ground state.", "The crystal lies 29 meV per atom above another structure of this formula, one built by analogy with a form of Y₂Au, in space group Pnma."]}, "run_times": {"this_calculation": ["r²SCAN single point (12 atoms, 64 k-points, spin-polarised, light settings): 20 s on 4 vCPUs (AMD EPYC).", "r²SCAN single point with exchange couplings, stopped by an error (12 atoms, 324 k-points, spin-polarised): 1.8 min on 16 vCPUs (Intel Xeon).", "Together these used 30 vCPU-minutes."]}}